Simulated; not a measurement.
{"formula": "CuSbSe2", "space_group": "Pnma", "property": "vacancy", "of": {"defect": "Se vacancy", "site": ["Se", "4c", 0.3756, 0.25, 0.5972], "charge": 0}, "method": {"name": "r²SCAN+rVV10 supercell, relaxed in a fixed cell", "program": "dft", "known_error": "In 25 pure metals the vacancy's energy was 0.3 eV from the measured one on average and up to 1.1 eV off, and five vacancies other than O's in compounds with a gap were 0.2 to 1.1 eV too low; no alloy or metallic compound was checked, and of magnetic compounds only two oxides, whose O vacancies were 0.3 and 0.9 eV too high."}, "notes": ["It is in a supercell of 64 atoms that repeats every 10.2 Å.", "In the compound the chemical potential of Se is at most its element's, and wherever it is lower, the vacancy costs less by as much.", "Only the neutral defect was calculated, though in a crystal with a gap a charged one may cost less.", "An element's sites are numbered in the order in which the structure lists them.", "The values leave out spin–orbit coupling.", "The remaining notes are on the crystal's structure and ground state.", "r²SCAN+rVV10 puts Cu's and Ag's filled d levels too high, so such a compound's gap is typically 0.6 to 1.1 eV too narrow, and can close."], "structure": {"cell": {"a": 6.347, "b": 3.969, "c": 14.923}, "sites": [["Cu", "4c", 0.2462, 0.25, 0.1716], ["Sb", "4c", 0.2749, 0.25, 0.9404], ["Se", "4c", 0.1213, 0.25, 0.3236], ["Se", "4c", 0.3756, 0.25, 0.5972]], "relaxed_in": "r²SCAN+rVV10", "starting_structure": "a calculated one from the Materials Project"}, "values": {"formation_energy_with_its_atom_put_in_its_element_eV": 1.93, "the_same_with_no_atom_moved_eV": 2.61, "element_as": "trigonal Se (space group P3_121)", "change_of_net_moment_muB": 0.0}, "ground_state": {"method": "r²SCAN+rVV10", "program": "dft", "energy_above_hull_meV_per_atom": 0, "magnetic_order": "none"}, "notes_on_the_results": {"notes": ["Of the sites that DFT relaxed, the cheapest is Se2.", "Relaxing moves the nearest atoms: 2 Cu by 0.77 Å inwards; 1 Sb by 0.92 Å inwards. The distances that shorten by 0.4 Å or more, to under 3.6 Å, are 1 Cu–Cu from 3.97 to 2.58 Å and 2 Cu–Sb from 4.20 to 2.72 Å.", "The crystal's gap in r²SCAN+rVV10 is 0.71 eV, and the vacancy leaves no level deep in it, and no free electrons or holes. Its filled levels lie in the valence band or near it, so any electrons that it frees lie that low, which doesn't rule out a deep donor.", "A learned potential (PET-OMat) gave DFT its first guesses. It also pushed the atoms around this vacancy to look for other minima, and the lowest that it reached in that way led DFT to the form that counts. Such a search can miss a still lower one. Also relaxed: Se1 from a pushed guess, 0.11 eV higher (its largest move is Cu's 0.99 Å and its shortest new contact is Cu–Sb at 2.75 Å); Se2 from its first guess, 0.22 eV higher (its largest move is Cu's 0.53 Å and its shortest new contact is Cu–Cu at 3.51 Å); Se1 from its first guess, 0.30 eV higher (its largest move is Cu's 0.78 Å and its shortest new contact is Cu–Sb at 2.80 Å)."]}, "run_times": {"this_property": ["The learned potential PET-OMat, relaxations of a supercell with a vacancy (63 atoms, 2 defect positions): 37 s on 16 vCPUs (Intel Xeon).", "r²SCAN+rVV10 relaxation in a fixed cell, 7 runs (8 k-points): from 80 s (64 atoms, 6 steps) to 2.2 min (63 atoms, 9 steps) on 16 vCPUs (Intel Xeon), summing to 11 min.", "r²SCAN+rVV10 single point, 16 runs (63 atoms): from 36 s (8 k-points) to 2.4 min (8 k-points, spin-polarised) on 16 vCPUs, summing to 25 min.", "r²SCAN+rVV10 single point (16 atoms, 32 k-points): 10 s on 4 vCPUs (Intel Xeon 6975P-C).", "Together these used 10 vCPU-hours.", "Its runs, timed or not, include those on the perfect crystal, but not any shared ones behind its element's energy."]}}